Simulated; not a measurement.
{"kind": "a ferroelectric domain wall in a random alloy", "material": "Al₀.₅₈₃Ga₀.₄₁₇N", "phase": "wurtzite (P6₃mc), whose non-polar parent has flat hexagonal layers. That phase is assumed, and needn't be the stable one, nor switch in practice", "condition": "on its own relaxed lattice", "wall": "180° wall on (21-30), an IDB* with a kink every 2½ cells, whose step moves those kinks", "method": "Plane-wave PAW DFT at 0 K, with no applied field and no zero-point energy, in the DFT code, whose builds are named with the runs below. The main method is r²SCAN+rVV10, on whose forces the structures were relaxed. The periodic cell has 216 sites and two walls, and is 28 Å long. It holds one random arrangement (number 2), with the guests spread evenly over the planes, and its lattice is the single domain's, relaxed in the host's shape. The wall's energy is the mean of four walls, from two cells in which the domains have changed places, so that the alloy's local preference for either domain cancels. One wall was then put at four places, 1.0 Å apart, which climbing elastic bands join. The learned potential PET-MAD proposed starts and steps. It relaxed 6 shaken copies of each single domain, 11 of each place of the wall and several starting paths for each band, and DFT tried the lowest. A copy of a single domain in which a row had reversed wasn't counted, though in a rich alloy one can be lower. The values in r²SCAN, PBEsol, LDA and HSE06 are single points on the main method's structures, stretched as each one's lattice of the pure host is, which tend to agree better than separate relaxations would. In a rich alloy the pure host's stretch leaves the other methods under stress. The DFT code's energies are on a shifted 2×2×1 k-mesh, at a cutoff of 540 eV (510 in HSE06). Its search for lower electronic states was on for each of those points, which were closed shells, without spin. Each step reverses only two columns, so its barrier goes by the few cations in those, and no mean is given.", "numerical_checks": "One arrangement in a small cell is only a sample. Along one series of AlScN the wall's energy strayed from a smooth trend by up to about 20%. Barriers hold only for the cell that is named, since in AlN eight lone defects' effects on one changed by 100% of their mean size, on average, in a cell of twice the area.", "series": ["The 180° wall on (21-30), an IDB* with a kink every 2½ cells, whose step moves those kinks, in AlN alloyed with Ga, in arrangement 2, changing the share of its Al that is replaced", "The 180° wall on (21-30), an IDB* with a kink every 2½ cells, whose step moves those kinks, in AlN with about 42% of its Al replaced, in arrangement 2, changing the guests"], "lab_check": "No measured barrier or binding energy was found, nor any directly measured wall energy, so those are unchecked. The main method met five of six marks on walls' structure and gap, which were set beforehand. At GaN's (10-10) wall one domain's Ga layers lie 7.5 pm along c from the other's N layers, against a measured 8 ± 1 (7% less), and the wall expands by 4.7 pm, against 0 ± 4, which is the miss (1.7% of the planes' spacing; Labat et al., doi:10.1021/acsnano.5b03857). That plane is lower than (11-20), as is seen. The gap there is unchanged within 0.4%, where luminescence suggests a fall of 0.55% (arXiv:1607.04036). That met its mark only barely, so small changes of a gap shouldn't be trusted. In GaN with 31% Sc, the steps between facing columns are 2% larger for the metals, and 15% smaller for N, than those imaged in a film that its authors modelled at that share (arXiv:2312.08645).", "wall_energy_mJ_per_m2": {"r²SCAN+rVV10": 336, "r²SCAN": 319, "PBEsol": 321, "LDA": 341, "HSE06": 318}, "agreement": "The methods agree on the sign of the wall's energy, and span 7% of the largest value.", "frame": "The wall lies in the xy plane, with the domain A above it and B below, and a step moves it upwards, so that B grows. From the non-polar parent, A's cations are shifted against its anions towards +x, and B's towards −x, and at a 90° wall both towards +z as well. A row is a line of atoms along x.", "steps": [{"band": 1, "cations_in_the_rows_that_reverse": {"Ga": 2, "Al": 2}, "barrier_upwards_and_downwards_eV": {"r²SCAN+rVV10": [0.995, 0.995], "r²SCAN": [0.996, 0.996], "PBEsol": [0.923, 0.926], "LDA": [0.962, 0.967], "HSE06": [0.989, 0.99]}}, {"band": 2, "cations_in_the_rows_that_reverse": {"Ga": 2, "Al": 2}, "barrier_upwards_and_downwards_eV": {"r²SCAN+rVV10": [1.224, 1.199], "r²SCAN": [1.229, 1.205], "PBEsol": [1.128, 1.106], "LDA": [1.167, 1.145], "HSE06": [1.221, 1.197]}}, {"band": 3, "cations_in_the_rows_that_reverse": {"Al": 3, "Ga": 1}, "barrier_upwards_and_downwards_eV": {"r²SCAN+rVV10": [1.285, 1.24], "r²SCAN": [1.287, 1.243], "PBEsol": [1.182, 1.133], "LDA": [1.216, 1.175], "HSE06": [1.267, 1.226]}}], "in_r²SCAN+rVV10": {"lattice_Å": {"a": 3.132, "c": 5.066}, "shift_between_the_domains_as_a_share_of_the_pure_host's": 1.043, "wall's_area_in_the_cell_Å2": 84.0, "pure_host's_wall_energy_mJ_per_m2": 292, "bonds_and_charges": {"about": "An ion's neighbours are the counter-ions within 1.27 times the mean of its three shortest bonds.", "in_a_single_domain": {"Ga": {"ions_by_number_of_neighbours": {"4": 45}, "shortest_mean_longest_bond_Å": [1.923, 1.942, 1.967], "least_and_most_Bader_charge": [1.65, 1.67]}, "N": {"least_and_most_Bader_charge": [-2.5, -1.68]}, "Al": {"ions_by_number_of_neighbours": {"4": 63}, "shortest_mean_longest_bond_Å": [1.874, 1.891, 1.909], "least_and_most_Bader_charge": [2.5, 2.5]}}, "within_2.9_Å_of_the_walls": {"Ga": {"ions_by_number_of_neighbours": {"4": 20}, "shortest_mean_longest_bond_Å": [1.894, 1.935, 1.997], "least_and_most_Bader_charge": [1.66, 1.68]}, "N": {"least_and_most_Bader_charge": [-2.5, -1.68]}, "Al": {"ions_by_number_of_neighbours": {"4": 28}, "shortest_mean_longest_bond_Å": [1.848, 1.886, 1.921], "least_and_most_Bader_charge": [2.5, 2.51]}}}}, "gap_on_the_k-mesh,_which_misses_Γ,_in_a_single_domain_and_with_the_walls_eV": {"r²SCAN+rVV10": [4.55, 4.5], "HSE06": [5.4, 5.35]}, "structure_in_r²SCAN+rVV10": {"about": "The atoms within 2.9 Å of the plane where the domains were joined, in Å.", "cell": [[10.133, 0.0, 0.0], [0.0, 8.287, 0.0], [0.012, 2.958, 27.767]], "atoms": ["Ga -0.446 2.369 -2.756", "N 2.664 2.367 -2.758", "Ga 4.619 2.366 -2.756", "N 7.735 2.372 -2.753", "Al 2.091 4.137 -2.423", "N 0.206 4.168 -2.444", "Al 7.157 4.139 -2.403", "N 5.268 4.154 -2.396", "Al -0.467 7.699 -1.714", "N 2.709 7.741 -1.731", "Ga 4.640 7.697 -1.732", "N 7.775 7.693 -1.723", "Al 2.093 1.186 -1.415", "N 0.181 1.136 -1.422", "Al 7.191 1.168 -1.411", "N 5.289 1.173 -1.419", "Ga -0.428 4.779 -0.738", "N 2.715 4.727 -0.759", "Al 4.636 4.765 -0.743", "N 7.719 4.736 -0.722", "Ga 2.105 6.502 -0.391", "N 0.120 6.560 -0.356", "Al 7.184 6.488 -0.388", "N 5.271 6.468 -0.399", "Ga 0.247 1.777 0.412", "N 2.242 1.777 0.372", "Ga 5.329 1.794 0.402", "N 7.326 1.770 0.382", "Al 2.796 3.523 0.699", "N -0.357 3.548 0.754", "Al 7.872 3.520 0.710", "N 4.704 3.562 0.692", "Al 0.248 7.114 1.437", "N 2.161 7.158 1.432", "Ga 5.332 7.118 1.423", "N 7.329 7.102 1.397", "Al 2.797 0.596 1.722", "N -0.365 0.560 1.779", "Al 7.883 0.574 1.716", "N 4.686 0.603 1.769", "Al 0.273 4.152 2.403", "N 2.158 4.135 2.353", "Ga 5.365 4.143 2.394", "N 7.302 4.175 2.374", "Ga 2.782 5.923 2.765", "N -0.328 5.911 2.765", "Al 7.903 5.925 2.741", "N 4.717 5.911 2.769"]}, "run_times": ["r²SCAN+rVV10 relaxation of the unit cell, with starts or steps proposed by the learned potential PET-MAD, and its Berry phases (4 atoms): 26 s on 8 vCPUs (AMD EPYC).", "r²SCAN+rVV10 relaxations and elastic bands of a clean wall in the DFT code, with starts or steps proposed by the learned potential PET-MAD (108 atoms): 710 s on 8 vCPUs (AMD EPYC).", "r²SCAN+rVV10 single points, with a search for lower electronic states (108 atoms): 142 s on 8 vCPUs (AMD EPYC).", "r²SCAN+rVV10 relaxations of the alloy's two single domains, in the DFT code, with starts or steps proposed by the learned potential PET-MAD (216 atoms): 373 s on 16 vCPUs (AMD EPYC).", "r²SCAN+rVV10 relaxations of the alloy with the wall at one place, in the DFT code, with starts or steps proposed by the learned potential PET-MAD, 5 runs (216 atoms): 242 to 347 s each on 16 vCPUs (AMD EPYC, Intel Xeon).", "r²SCAN+rVV10 elastic bands of one step of the wall, in the DFT code, with starts or steps proposed by the learned potential PET-MAD, 3 runs (216 atoms): 1,347 to 1,631 s each on 16 vCPUs (AMD EPYC).", "r²SCAN+rVV10 single points, with a search for lower electronic states (216 atoms): 771 s on 16 vCPUs (AMD EPYC).", "r²SCAN relaxation of the unit cell, with starts or steps proposed by the learned potential PET-MAD, and its Berry phases (4 atoms): 22 s on 8 vCPUs (AMD EPYC).", "r²SCAN single points, with a search for lower electronic states (216 atoms): 343 s on 16 vCPUs (AMD EPYC).", "PBEsol relaxation of the unit cell, with starts or steps proposed by the learned potential PET-MAD, and its Berry phases (4 atoms): 20 s on 8 vCPUs (AMD EPYC).", "PBEsol single points, with a search for lower electronic states (216 atoms): 442 s on 16 vCPUs (AMD EPYC).", "LDA relaxation of the unit cell, with starts or steps proposed by the learned potential PET-MAD, and its Berry phases (4 atoms): 17 s on 8 vCPUs (AMD EPYC).", "LDA single points, with a search for lower electronic states (216 atoms): 419 s on 16 vCPUs (AMD EPYC).", "HSE06 relaxation of the unit cell, with starts or steps proposed by the learned potential PET-MAD (4 atoms): 19 s on 8 vCPUs (AMD EPYC).", "HSE06 single points, with a search for lower electronic states (216 atoms): 142 s on one H200."]}